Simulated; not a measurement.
{"material": "amorphous SiO₂/largely crystalline HfO₂ with an oxide layer of 75% Ga and 25% Te", "family": "dipole layers between amorphous silica and largely crystalline hafnia", "design": {"dopant": "Te", "codopant": "Ga", "share": 75}, "added_cations_1e14_per_cm2": {"Ga": 5.44, "Te": 1.81}, "method": "Learned potentials made this structure. NEP89 quenched the two films, and PET-MAD relaxed them, and then, with every mass set to 25 u, melted the middle of the stack at 5000 K, held it at 3200 K for 4.5 ps, cooled it to 1400 K in 9 ps and then to 100 K, and relaxed it. r²SCAN at 500 eV (PAW, Γ point, dipole correction) then relaxed it for up to 12 steps, towards 0.12 eV/Å. Atoms tagged 0 stayed where the potentials put them, and those tagged 2 moved as one body. The undoped stacks' and crystalline oxides' values were calculated beforehand in the DFT code, with the same PAW files. A threshold shift is the vacuum step of a blank, which is the same stack with a layer of HfO₂, less this stack's.", "check_against_measurements": "This method missed its check: for six elements, differences between mean shifts were 0.32 V off, where 0.25 was allowed and predicting no change gives 0.44. That supports a large change's direction, and not its size. The other quantities are unchecked. No measured shift was compared for Ga. No measured shift was compared for Te.", "limits": "There is no silicon channel, gate metal or fixed charge, and the layer was put at the interface by hand. The potentials have no explicit long-range electrostatics. PET-MAD's energies favour large dipoles more than r²SCAN's do, so it probably exaggerates differences between layers. The slab's free faces can set its gap. The melt's height is fixed by an assumed volume for each oxide, which the added thickness mostly repeats.", "note": "This is one small glass. Its step scatters from glass to glass by 0.6 to 1.2 V, depending on the layer, so only the mean of many is a prediction. A state's shares are as the DFT code divides it among the atoms, and another division would give other shares.", "zero_of_the_shifts": "The blank only adds HfO₂ to HfO₂, which should shift nothing, yet its vacuum step lies 0.26 ± 0.05 V from that of the stack with no layer, for an unknown cause. So the zero of these shifts is unsure by about that much, and those from the blank were mostly more negative than the measured ones. This layer's mean shift is negative from the blank and positive from the stack with no layer, so the calculation doesn't show which way it moves a threshold.", "threshold_shift_of_all_cells_V": {"mean": -0.071, "standard_error": 0.067, "cells": 128, "mean_from_the_stack_with_no_layer": 0.193}, "r2SCAN": {"vacuum_step_hafnia_less_silica_eV": -2.139, "slab_gap_eV": 3.436, "highest_filled_state_shares": {"O": 0.94, "Si": 0.04, "Hf": 0.0, "Ga": 0.01, "Te": 0.0}, "lowest_empty_state_shares": {"O": 0.44, "Si": 0.02, "Hf": 0.06, "Ga": 0.01, "Te": 0.47}, "threshold_shift_V": 0.362, "largest_force_left_eV_per_angstrom": 0.113, "dopants": {"Ga": {"effective_coordination_number": 4.13, "oxygen_bond_angstrom": 1.888, "share_of_its_oxygens_on_Si": 0.75, "share_of_its_oxygens_on_Hf": 0.2}, "Te": {"effective_coordination_number": 3.72, "oxygen_bond_angstrom": 1.953, "share_of_its_oxygens_on_Si": 0.38, "share_of_its_oxygens_on_Hf": 0.5}}, "Si_O_Si_bridges": 38, "oxygens_on_one_Si": 21, "O_O_bonds": 0}, "structure_from_the_learned_potentials": {"cell_angstrom": [10.5, 10.5, 29.0], "elements": "O O Si O Si Si Si O O O O Si O O O O O O O Si O Si O Si O Si Si O O Si O Si O O O O O Si O O Si O Si Si O O Si O O O O Si Si O O O Si O Si O O O O O O O O Si O Si Si O O O O O Hf O O Hf Hf Hf O O Hf O O O O O Hf O O Hf Hf Hf Hf O O O O O Hf O Hf O O O Hf O O O O O O O Hf Hf Hf Hf Hf O Hf Hf O O O O O O Hf O O Hf O O O Hf O O Hf O O O O O O O O O Ga Ga Te O O Ga Ga Ga O Ga Te O O O O", "tags": "101011100100100101101010100100100100001110111010000001001110011101100010112121111111211222211212121111211221211222221111112121111111211112211111111111111111111111111", "positions_angstrom": [[3.474, 1.445, 9.893], [4.858, 1.587, 7.47], [4.906, 6.757, 9.373], [4.294, 5.002, 6.548], [9.25, 3.022, 14.43], [2.895, 1.91, 11.36], [2.71, 10.304, 15.762], [9.667, 4.363, 5.952], [8.791, 8.791, 8.096], [0.141, 9.796, 12.88], [9.619, 6.216, 7.616], [8.195, 3.984, 6.573], [6.004, 8.408, 12.757], [8.882, 0.385, 5.001], [7.023, 5.058, 6.217], [9.964, 3.301, 10.153], [2.601, 3.229, 5.736], [3.438, 0.802, 12.446], [7.482, 2.379, 10.283], [2.325, 1.642, 5.837], [5.393, 4.046, 12.418], [7.65, 1.052, 5.847], [7.916, 7.715, 11.062], [9.894, 7.629, 8.352], [5.236, 8.91, 17.807], [5.708, 5.776, 6.805], [1.197, 8.036, 6.076], [2.068, 6.263, 17.82], [0.794, 8.129, 7.674], [0.125, 5.529, 6.522], [5.512, 8.033, 10.183], [8.999, 10.402, 8.101], [2.305, 1.253, 7.44], [3.576, 5.909, 12.923], [0.942, 1.291, 5.094], [7.701, 0.554, 7.399], [5.988, 5.991, 8.392], [3.509, 1.893, 8.347], [9.501, 1.38, 14.519], [7.917, 9.843, 13.458], [4.08, 4.827, 11.834], [0.524, 9.231, 5.224], [6.6, 8.623, 11.194], [9.317, 8.184, 15.904], [3.064, 6.928, 15.635], [8.339, 3.732, 8.17], [8.433, 6.236, 11.558], [3.242, 3.494, 8.356], [4.696, 9.592, 6.913], [5.389, 7.23, 6.143], [7.774, 2.646, 5.794], [4.857, 0.524, 6.212], [4.173, 8.086, 6.821], [8.066, 5.061, 10.5], [3.883, 7.493, 8.314], [3.593, 0.827, 5.228], [8.45, 3.643, 9.768], [2.12, 8.37, 12.057], [9.428, 10.394, 13.793], [1.544, 5.079, 7.182], [6.196, 0.616, 5.313], [7.594, 3.307, 14.635], [3.105, 3.522, 11.555], [10.314, 7.619, 9.895], [0.556, 6.672, 5.455], [9.096, 0.387, 9.622], [4.316, 5.667, 10.424], [10.387, 0.167, 5.581], [2.803, 8.039, 5.96], [2.924, 4.26, 6.952], [8.034, 0.902, 10.735], [10.269, 0.291, 7.191], [5.114, 2.669, 20.739], [8.502, 0.83, 21.234], [6.124, 4.46, 22.175], [2.467, 9.422, 17.155], [1.85, 6.207, 23.152], [2.531, 6.166, 21.226], [0.628, 4.519, 19.948], [9.028, 4.403, 19.19], [1.253, 6.461, 19.58], [6.101, 5.269, 16.894], [5.294, 3.482, 16.687], [8.483, 8.018, 21.186], [9.535, 0.958, 22.93], [7.436, 5.958, 12.849], [8.525, 1.11, 17.314], [6.123, 0.96, 22.182], [8.321, 2.708, 23.277], [3.179, 7.958, 23.114], [7.012, 6.212, 21.557], [9.625, 9.62, 15.27], [8.55, 7.161, 14.963], [1.85, 9.704, 23.156], [4.102, 7.967, 21.282], [7.013, 2.709, 21.558], [1.552, 2.796, 19.481], [8.319, 6.202, 23.272], [7.537, 6.273, 19.538], [5.001, 6.196, 20.786], [7.746, 9.783, 19.328], [0.663, 0.998, 20.145], [9.536, 4.458, 22.917], [3.91, 0.824, 16.14], [6.758, 9.926, 17.37], [3.175, 0.956, 23.103], [0.098, 2.7, 22.214], [2.961, 9.349, 14.398], [7.013, 9.71, 21.56], [8.539, 4.546, 21.175], [10.115, 2.74, 18.504], [8.318, 9.704, 23.283], [0.097, 6.206, 22.216], [0.097, 9.704, 22.225], [6.122, 7.96, 22.184], [0.81, 4.453, 23.99], [4.114, 4.394, 21.203], [4.126, 0.924, 21.286], [3.986, 2.102, 17.754], [3.665, 7.69, 17.558], [7.135, 2.404, 16.711], [4.916, 6.222, 17.97], [9.535, 7.958, 22.926], [8.824, 7.824, 19.169], [3.177, 4.46, 23.102], [2.954, 8.056, 19.439], [0.104, 10.492, 18.012], [2.583, 9.745, 21.272], [5.942, 1.295, 17.947], [6.203, 8.772, 15.274], [0.143, 1.513, 16.592], [5.094, 9.688, 20.731], [0.809, 0.958, 23.999], [9.207, 1.023, 19.317], [7.752, 4.272, 17.474], [8.324, 8.436, 17.23], [1.057, 6.857, 14.101], [1.849, 2.705, 23.15], [0.808, 7.952, 23.997], [6.748, 0.709, 15.563], [1.685, 9.905, 19.228], [3.392, 3.697, 19.098], [7.842, 2.655, 19.667], [2.621, 2.708, 21.308], [8.937, 1.165, 12.067], [9.933, 3.337, 15.853], [0.322, 8.31, 19.663], [9.884, 6.182, 18.632], [3.271, 0.896, 19.301], [9.91, 6.409, 12.136], [0.448, 7.763, 11.567], [10.282, 2.487, 11.709], [6.103, 10.201, 14.008], [9.844, 3.621, 13.097], [0.191, 7.555, 16.514], [6.562, 4.534, 13.634], [6.929, 7.312, 14.146], [2.019, 10.158, 12.828], [1.414, 0.657, 15.319], [2.755, 7.39, 13.616], [1.277, 6.11, 15.836], [6.059, 5.807, 14.976], [1.895, 2.23, 17.478], [6.889, 10.228, 10.955], [1.312, 1.559, 11.57]]}, "structure_after_r2SCAN": {"cell_angstrom": [10.5, 10.5, 29.0], "elements": "O O Si O Si Si Si O O O O Si O O O O O O O Si O Si O Si O Si Si O O Si O Si O O O O O Si O O Si O Si Si O O Si O O O O Si Si O O O Si O Si O O O O O O O O Si O Si Si O O O O O Hf O O Hf Hf Hf O O Hf O O O O O Hf O O Hf Hf Hf Hf O O O O O Hf O Hf O O O Hf O O O O O O O Hf Hf Hf Hf Hf O Hf Hf O O O O O O Hf O O Hf O O O Hf O O Hf O O O O O O O O O Ga Ga Te O O Ga Ga Ga O Ga Te O O O O", "tags": "101011100100100101101010100100100100001110111010000001001110011101100010112121111111211222211212121111211221211222221111112121111111211112211111111111111111111111111", "positions_angstrom": [[3.488, 1.429, 9.887], [4.858, 1.587, 7.47], [4.892, 6.736, 9.354], [4.294, 5.002, 6.548], [9.294, 2.949, 14.355], [2.94, 1.881, 11.359], [2.796, 10.174, 15.591], [9.667, 4.363, 5.952], [8.791, 8.791, 8.096], [0.114, 9.658, 12.7], [9.619, 6.216, 7.616], [8.195, 3.984, 6.573], [5.982, 8.355, 12.688], [8.882, 0.385, 5.001], [7.023, 5.058, 6.217], [10.008, 3.216, 10.102], [2.601, 3.229, 5.736], [3.507, 0.779, 12.424], [7.528, 2.35, 10.323], [2.325, 1.642, 5.837], [5.401, 3.956, 12.382], [7.65, 1.052, 5.847], [7.892, 7.671, 10.999], [9.894, 7.629, 8.352], [5.271, 8.697, 17.678], [5.708, 5.776, 6.805], [1.197, 8.036, 6.076], [2.049, 6.087, 17.578], [0.794, 8.129, 7.674], [0.125, 5.529, 6.522], [5.478, 8.023, 10.151], [8.999, 10.402, 8.101], [2.305, 1.253, 7.44], [3.659, 5.876, 12.874], [0.942, 1.291, 5.094], [7.701, 0.554, 7.399], [5.988, 5.991, 8.392], [3.509, 1.893, 8.347], [9.564, 1.305, 14.392], [7.873, 9.783, 13.361], [4.113, 4.776, 11.788], [0.524, 9.231, 5.224], [6.589, 8.585, 11.137], [9.367, 8.126, 15.704], [3.107, 6.819, 15.461], [8.339, 3.732, 8.17], [8.436, 6.21, 11.514], [3.242, 3.494, 8.356], [4.696, 9.592, 6.913], [5.389, 7.23, 6.143], [7.774, 2.646, 5.794], [4.857, 0.524, 6.212], [4.173, 8.086, 6.821], [8.117, 5.009, 10.48], [3.883, 7.493, 8.314], [3.593, 0.827, 5.228], [8.491, 3.601, 9.754], [2.16, 8.386, 11.916], [9.396, 10.363, 13.575], [1.544, 5.079, 7.182], [6.196, 0.616, 5.313], [7.645, 3.211, 14.542], [3.088, 3.495, 11.555], [10.309, 7.638, 9.894], [0.556, 6.672, 5.455], [9.13, 0.379, 9.62], [4.334, 5.609, 10.381], [10.387, 0.167, 5.581], [2.803, 8.039, 5.96], [2.924, 4.26, 6.952], [8.047, 0.851, 10.715], [10.269, 0.291, 7.191], [5.143, 2.418, 20.518], [8.513, 0.59, 21.04], [6.141, 4.206, 21.97], [2.542, 9.28, 16.969], [1.866, 5.952, 22.947], [2.553, 5.937, 21.024], [0.668, 4.294, 19.759], [9.117, 4.156, 19.005], [1.282, 6.244, 19.36], [6.218, 5.155, 16.902], [5.376, 3.371, 16.664], [8.503, 7.737, 20.976], [9.551, 0.703, 22.725], [7.378, 5.905, 12.757], [8.536, 0.891, 17.171], [6.139, 0.705, 21.978], [8.337, 2.453, 23.072], [3.196, 7.704, 22.909], [7.029, 5.958, 21.352], [9.654, 9.579, 15.087], [8.604, 7.132, 14.734], [1.866, 9.449, 22.951], [4.121, 7.712, 21.084], [7.03, 2.454, 21.353], [1.578, 2.547, 19.308], [8.335, 5.948, 23.068], [7.499, 6.063, 19.267], [5.027, 5.944, 20.598], [7.758, 9.543, 19.165], [0.687, 0.739, 19.97], [9.553, 4.204, 22.712], [3.981, 0.709, 15.968], [6.754, 9.752, 17.197], [3.192, 0.702, 22.898], [0.115, 2.446, 22.009], [3.118, 9.252, 14.235], [7.03, 9.456, 21.356], [8.555, 4.326, 20.966], [10.158, 2.482, 18.352], [8.335, 9.45, 23.078], [0.114, 5.951, 22.012], [0.113, 9.449, 22.02], [6.139, 7.705, 21.979], [0.826, 4.199, 23.785], [4.126, 4.148, 20.994], [4.148, 0.674, 21.09], [4.041, 1.951, 17.608], [3.699, 7.499, 17.364], [7.174, 2.242, 16.623], [4.873, 6.016, 17.858], [9.552, 7.704, 22.721], [8.844, 7.601, 18.953], [3.194, 4.205, 22.897], [2.956, 7.824, 19.237], [0.155, 10.28, 17.805], [2.609, 9.497, 21.073], [5.952, 1.091, 17.818], [6.176, 8.7, 15.168], [0.177, 1.291, 16.395], [5.111, 9.436, 20.537], [0.826, 0.704, 23.794], [9.241, 0.773, 19.137], [7.87, 4.072, 17.33], [8.364, 8.3, 17.034], [1.126, 6.935, 13.923], [1.865, 2.451, 22.945], [0.825, 7.698, 23.792], [6.762, 0.619, 15.42], [1.717, 9.675, 19.029], [3.394, 3.532, 18.965], [7.871, 2.415, 19.466], [2.65, 2.443, 21.12], [8.984, 1.049, 12.056], [9.999, 3.189, 15.779], [0.334, 8.095, 19.459], [9.908, 5.959, 18.449], [3.287, 0.703, 19.118], [9.889, 6.412, 12.113], [0.379, 7.848, 11.603], [10.33, 2.423, 11.659], [6.064, 10.134, 13.898], [9.892, 3.565, 13.029], [0.219, 7.459, 16.329], [6.587, 4.457, 13.588], [6.918, 7.236, 14.072], [2.056, 10.127, 12.705], [1.491, 0.492, 15.094], [2.846, 7.402, 13.437], [1.308, 6.052, 15.584], [6.154, 5.704, 14.987], [1.94, 2.028, 17.308], [6.892, 10.192, 10.902], [1.356, 1.466, 11.608]]}, "run_times": ["melt and quench of 2 cells with the learned potential PET-MAD, 64 runs (165 atoms): 2,039 to 6,008 s each on 4 vCPUs (AMD EPYC, Intel Xeon).", "r²SCAN relaxation, 128 runs (165 atoms): 120 to 684 s each on 16 vCPUs (AMD EPYC, Intel Xeon).", "HSE06 single point, 4 runs (165 atoms): 611 to 783 s each on 16 vCPUs (AMD EPYC)."]}